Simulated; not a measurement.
{"formula": "Sc6CoGa5", "space_group": "Cmmm", "property": "relaxed structure and formation energy", "method": {"name": "r²SCAN", "program": "dft", "known_error": "On magnetic metals in our tests, it missed measured formation enthalpies by 0.08 eV per atom and volumes by 2% on average. Its competing phases and elements may have used any of our builds. Put on one zero, their energies agreed within 0.13 meV per atom in nine of ten, but about one magnetic run in fifty ended in another state."}, "notes": ["A learned potential took the relaxation's first steps, and DFT finished it. No distortion of lower symmetry was looked for, except any that an order of spins or orbitals brings, so the crystal may be unstable against one.", "The hull is built from a list of measured and predicted phases of these elements, in the same method. Most of those were relaxed by a learned potential and then loosely by DFT, which in a few left the potential's cell as it was.", "In our tests the cohesive energies of 22 transition metals missed by 0.4 eV per atom on average, and a compound carries its elements' errors in proportion.", "The states at the Fermi level are averaged over about 0.1 eV.", "A label such as Sc1 counts that element's sites, in the structure's order.", "The formation energy is relative to hcp Sc (ferromagnetic in r²SCAN, unlike the real metal; the moments lower that metal by about 40 meV per Sc atom), ferromagnetic fcc Co (lower in r²SCAN than its usual form) and α-Ga.", "Our list of phases has no other structure of this formula, so none was compared.", "r²SCAN puts the magnetic metals Cr, Fe and Co too low in energy beside many of their compounds, so one that has been made can seem unstable, most of all where that element is among its competing phases. In our tests, the formation energies of CoSb, Co₂P, Zr₂Co, HfCo₂, FeGe, FeSi and Cr₃Si lay about 0.1 to 0.2 eV per atom above measured ones, but those of Pt's alloys with Cr or Fe (CrPt₃, FePt, FePt₃ and Fe₃Pt) lay about as far below.", "r²SCAN can give a metal moments that are too large, or that the real one lacks, and can choose the wrong order."], "caution": "Some of these results are doubtful; see the notes after them.", "values": {"formation_energy_eV_per_atom": -0.613, "energy_above_hull_meV_per_atom": 19, "cohesive_energy_eV_per_atom": 4.2, "band_gap_eV": 0.0, "states_at_fermi_level_per_eV_per_atom": 0.45, "unenhanced_sommerfeld_coefficient_mJ_per_K2_per_mol_of_atoms": 1.06, "density_g_per_cm3": 5.14, "volume_Å3_per_atom": 18.22, "magnetic_order": "ferromagnetic", "kind_of_order_is_decided_in_this_method": false, "net_moment_μB_per_formula_unit": 1.21, "dimensions_of_bonding": 3, "is_polar": false, "nearest_neighbours_Å": {"Sc–Ga": 2.8, "Sc–Co": 2.83}, "neighbours": {"Sc1": "6 Ga (2 at 2.80, 2 at 2.88 and 2 at 2.90 Å), 2 Co at 2.86 Å and 6 Sc (1 at 3.28, 4 at 3.29 and 1 at 3.35 Å)", "Sc2": "1 Co at 2.83 Å, 7 Ga at 2.85 to 2.94 Å and 6 Sc at 3.25 to 3.39 Å", "Co": "8 Sc (4 at 2.83 and 4 at 2.86 Å) and 6 Ga (4 at 3.26 and 2 at 3.32 Å)", "Ga1": "8 Sc (4 at 2.87 and 4 at 2.88 Å), 2 Co at 3.32 Å and 4 Ga at 3.33 Å", "Ga2": "8 Sc (2 at 2.80, 4 at 2.85 and 2 at 2.94 Å), 2 Co at 3.26 Å and 2 Ga at 3.32 Å", "Ga3": "8 Sc (4 at 2.89 and 4 at 2.90 Å) and 6 Ga (2 at 3.28, 2 at 3.32 and 2 at 3.33 Å)"}, "lowest_mixture_of_other_formulas": [{"formula": "ScGa", "space_group": "Cmcm", "share_of_atoms": 0.667, "formation_energy_eV_per_atom": -0.683, "structure_is_from": "the Materials Project"}, {"formula": "Sc2CoGa", "space_group": "P4/mmm", "share_of_atoms": 0.333, "formation_energy_eV_per_atom": -0.531, "structure_is_from": "Alexandria"}], "energy_above_that_mixture_meV_per_atom": 19}, "structure": {"cell": {"a": 4.683, "b": 14.07, "c": 6.636}, "sites": [["Sc", "4k", 0, 0, 0.2473], ["Sc", "8n", 0, 0.3356, 0.2448], ["Co", "2b", 0.5, 0, 0], ["Ga", "2c", 0.5, 0, 0.5], ["Ga", "4i", 0, 0.1611, 0], ["Ga", "4j", 0, 0.1684, 0.5]], "relaxed_in": "r²SCAN", "before_relaxation": {"source": "a calculated one from the Alexandria database", "space_group": "Cmmm", "cell": {"a": 4.694, "b": 14.078, "c": 6.665}, "sites": [["Sc", "4k", 0, 0, 0.2458], ["Sc", "8n", 0, 0.3371, 0.2443], ["Co", "2b", 0.5, 0, 0], ["Ga", "2c", 0.5, 0, 0.5], ["Ga", "4i", 0, 0.1632, 0], ["Ga", "4j", 0, 0.1698, 0.5]]}}, "notes_on_the_results": {"notes": ["Another state ties with parallel spins, which are shown by convention.", "The relaxed crystal is itself among the listed phases, one from Alexandria.", "The magnetic order is undecided, since the lowest states are too close to rank with confidence."]}, "run_times": {"relaxation_and_ground_state": ["The learned potential PET-OMat, first guess at the structure, which DFT may not use (12 atoms): 11 s on 4 vCPUs (AMD EPYC).", "r²SCAN single point, 2 runs (12 atoms): 14 s (192 k-points, light settings) and 16 s (48 k-points, spin-polarised) on 4 vCPUs (AMD EPYC).", "r²SCAN single point, 9 runs (spin-polarised): from 10 s (12 atoms, 192 k-points, light settings) to 82 s (24 atoms, 240 k-points) on 16 vCPUs (AMD EPYC), summing to 4.0 min.", "r²SCAN relaxation, 2 runs (spin-polarised): 21 s (12 atoms, 200 k-points, 5 steps) and 62 s (24 atoms, 100 k-points, 4 steps) on 16 vCPUs (AMD EPYC).", "r²SCAN single point with band energies (12 atoms, 480 k-points, bands at 188 k-points, spin-polarised): 31 s on 16 vCPUs (AMD EPYC).", "Together these used 97 vCPU-minutes."]}}